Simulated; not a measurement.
{"formula": "Sm3TaO7", "space_group": "C222_1", "property": "band gap", "method": {"name": "HSE06, without phonons or spin–orbit coupling, but for the values that name the coupling", "program": "our DFT code"}, "notes": ["HSE06's band edges were sought on its k-mesh, at points where the ground state's bands lie at or near their edges, and where its own levels pointed to a narrower gap. So a place that symmetry doesn't fix is usually taken from those bands, and is only rough.", "Real 4f levels can lie within the gap, and absorb light below it.", "Coordinates of k are in the reciprocal axes of the conventional cell.", "The remaining notes are on the crystal's structure and ground state.", "Sm is calculated as trivalent, with its 4f electrons held in the core, so their moment and levels are left out. Its PAW file is pslibrary's, regenerated with an added f projector that was set by agreement with VASP.", "Sm's empty 4f level may really lie below the conduction band, and narrow the gap.", "The ground state's values with spin–orbit coupling are our DFT code's without it, plus the changes that VASP finds in r²SCAN, since our DFT code can't add it with our PAW files that hold 4f electrons in the core."], "caution": "The crystal's structure or ground state is in some doubt; see the notes after the results.", "structure": {"cell": {"a": 7.666, "b": 10.71, "c": 7.57}, "sites": [["Sm", "4a", 0.0338, 0, 0], ["Sm", "8c", 0.2325, 0.2687, 0.7588], ["Ta", "4a", 0.5016, 0, 0], ["O", "4b", 0, 0.1294, 0.25], ["O", "4b", 0, 0.5619, 0.25], ["O", "4b", 0, 0.8624, 0.25], ["O", "8c", 0.1758, 0.3733, 0.0412], ["O", "8c", 0.2013, 0.3787, 0.477]], "relaxed_in": "r²SCAN", "starting_structure": "a measured one from the Crystallography Open Database"}, "values": {"band_gap_eV": 5.12, "gap_type": "indirect", "valence_top_at": "zone-boundary point k = (0, 1, 0)", "conduction_bottom_at": "Γ", "least_direct_gap_eV": 5.37, "least_direct_gap_at": "near k = (0.08, 0, 0)", "band_gap_with_spin_orbit_eV": 5.02, "least_direct_gap_with_spin_orbit_eV": 5.25}, "ground_state": {"method": "r²SCAN", "program": "our DFT code", "energy_above_hull_meV_per_atom": 0, "band_gap_eV": 4.05, "band_gap_with_spin_orbit_eV": 3.95, "magnetic_order_without_4f_moments": "none"}, "notes_on_the_results": {"notes": ["The gap with spin–orbit coupling is HSE06's, less the 0.10 eV that the coupling takes from the gap in VASP's r²SCAN on this structure. That is only an estimate, and may be too wide, since VASP's band edges weren't searched for. The least direct gap with it is estimated in the same way. The coupling can't be added in our DFT code, since our PAW files with 4f electrons in the core are only scalar-relativistic.", "The remaining notes are on the crystal's structure and ground state.", "The ground state's band edges weren't searched for again with spin–orbit coupling, so its gap with that may be too wide."], "on_the_method": {"known_error": "In our tests on 35 oxides of early transition metals to which it gave over 4 eV, HSE06's gap was always wider than the measured one, mostly an edge of absorption, by 1.0 eV on average."}}, "run_times": {"this_property": ["Our DFT code, HSE06 single point with band energies (22 atoms, 3×3×3 k-mesh, bands at 8 k-points): 3.8 min on 16 vCPUs (AMD EPYC)."]}}